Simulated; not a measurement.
{"formula": "LuNiC2", "space_group": "Amm2", "property": "relaxed structure and ground state", "method": {"name": "PBE+D3", "program": "dft", "in_general": "The crystal is relaxed with density functional theory in a plane-wave PAW code, using PBE+D3, with spin. That is PBE, a GGA functional, with the D3(BJ) correction for dispersion forces. DFT starts from a learned potential's guess (PET-MAD or PET-OMat) where that lies near the starting structure, and from the starting structure too where the guess goes far. A few collinear magnetic orders are tried wherever a moment survives, and the relaxation keeps the starting symmetry unless such an order lowers it. All this is at 0 K, for perfectly ordered crystals, without zero-point energy, spin–orbit coupling or a Hubbard U."}, "structure": {"cell": {"a": 3.42, "b": 4.467, "c": 5.919}, "sites": [["Lu", "2a", 0, 0, 0], ["Ni", "2b", 0.5, 0, 0.3894], ["C", "4e", 0.5, 0.1539, 0.6998]], "relaxed_in": "PBE+D3", "starting_structure": "a calculated one from the Materials Project", "before_relaxation": {"space_group": "Amm2", "cell": {"a": 3.448, "b": 4.457, "c": 5.914}, "sites": [["Lu", "2a", 0, 0, 0], ["Ni", "2b", 0.5, 0, 0.3907], ["C", "4e", 0.5, 0.1541, 0.7007]]}}, "values": {"volume_Å3_per_atom": 11.3, "density_g_per_cm3": 9.46, "formation_energy_eV_per_atom": -0.337, "band_gap_eV": 0.0, "magnetic_order": "none"}, "notes_on_the_results": {"notes": ["Relaxed LuNiC₂: space group Amm2, 4 atoms in the primitive cell, 11.30 Å³ per atom, 9.46 g/cm³", "Neighbours: Lu has 8 C (4 at 2.56 and 4 at 2.59 Å) and 6 Ni (2 at 2.87 and 4 at 2.89 Å). Ni has 4 C (2 at 1.91 and 2 at 1.96 Å) and 6 Lu (2 at 2.87 and 4 at 2.89 Å). C has 1 C at 1.38 Å, 2 Ni at 1.91 and 1.96 Å and 4 Lu (2 at 2.56 and 2 at 2.59 Å). The shortest Lu–Lu distance is 3.42 Å and Ni–Ni 3.42 Å.", "Formation energy: −0.337 eV per atom, from hcp Lu (space group P6_3/mmc), ferromagnetic fcc Ni (space group Fm-3m) and graphite (space group P6_3/mmc).", "Magnetism: no moments. No lower state came from starting with parallel spins.", "Band gap (PBE+D3): none, so it is a metal. The density of states at the Fermi level, averaged over about 0.1 eV, is 0.26 per eV per atom."]}, "run_times": {"this_calculation": ["PBE+D3 single point, 4 runs (4 atoms): from 4 s (640 k-points, light settings) to 13 s (192 k-points, spin-polarised) on 4 vCPUs, summing to 31 s.", "PBE+D3 relaxation (4 atoms, 900 k-points, 5 steps): 13 s on 4 vCPUs (Intel Xeon).", "PBE+D3 relaxation (4 atoms, 4,500 k-points, 4 steps): 12 s on 16 vCPUs (AMD EPYC).", "PBE+D3 single point with band energies (4 atoms, 972 k-points, bands at 726 k-points): 19 s on 4 vCPUs (Intel Xeon).", "s-dftd3, D3 dispersion energies at several volumes (4 atoms): 1 s on 4 vCPUs (AMD EPYC).", "Together these used 7.5 vCPU-minutes."]}}